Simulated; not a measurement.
{"formula": "NiPtO3", "space_group": "R-3", "property": "relaxed structure and formation energy", "method": {"name": "r²SCAN+U (U = 2.4 eV on Ni)", "program": "our DFT code", "known_error": "On oxides and halides with a U in our tests, it missed measured formation enthalpies by 0.03 eV per atom and volumes by 1% on average. Its competing phases and elements may have used one too. Put on one zero, their energies agreed within 0.13 meV per atom in nine of ten, but about one magnetic run in fifty ended in another state."}, "notes": ["A learned potential took the relaxation's first steps, and DFT finished it. No distortion of lower symmetry was looked for, except any that an order of spins or orbitals brings, so the crystal may be unstable against one.", "The values with spin–orbit coupling rest on a further run, with no atom moved and the spins started along c. All the others leave it out. In our tests on six compounds, our DFT code and VASP differed by 0.01 eV per atom on average in the coupling's effect on the formation energy.", "The hull is built from a list of measured and predicted phases of these elements, in the same method. Most of those were relaxed by a learned potential and then loosely by DFT, which in a few left the potential's cell as it was.", "The energies of the metals with a U, and of O₂, F₂ and Cl₂, each have a shift that is fitted to measured formation enthalpies.", "The formation energy is relative to Ni's fitted energy, fcc Pt and O₂'s fitted energy.", "Our list of phases has no other structure of this formula, so none was compared.", "Its gap is called direct or indirect in the zone of the magnetic cell, which is twice as large as the crystal's primitive cell and folds its bands.", "In our tests on oxides of divalent Mn or Ni, the gap in r²SCAN with a U was mostly too narrow, by up to 1.8 eV.", "r²SCAN+U can choose the wrong magnetic order, or give one to a crystal that really has none."], "structure": {"cell": {"a": 5.165, "c": 13.751}, "sites": [["Ni", "6c", 0, 0, 0.1417], ["Pt", "6c", 0, 0, 0.3429], ["O", "18f", 0.0069, 0.3079, 0.2513]], "relaxed_in": "r²SCAN+U (U = 2.4 eV on Ni)", "before_relaxation": {"source": "a calculated one from the Open Quantum Materials Database", "space_group": "R-3", "cell": {"a": 5.145, "c": 13.737}, "sites": [["Ni", "6c", 0, 0, 0.1429], ["Pt", "6c", 0, 0, 0.3434], ["O", "18f", 0.0057, 0.308, 0.2498]]}}, "values": {"formation_energy_eV_per_atom": -0.917, "energy_above_hull_meV_per_atom": 10, "band_gap_eV": 2.3, "gap_is_direct": false, "least_direct_gap_eV": 2.35, "density_g_per_cm3": 9.47, "volume_Å3_per_atom": 10.59, "magnetic_order": "antiferromagnetic", "kind_of_order_is_decided_in_this_method": true, "net_moment_μB_per_formula_unit": 0.0, "formation_energy_with_spin_orbit_eV_per_atom": -0.935, "band_gap_with_spin_orbit_eV": 2.25, "dimensions_of_bonding": 3, "is_polar": false, "nearest_neighbours_Å": {"Ni–O": 2.0, "Pt–O": 2.01}, "neighbours": {"Ni": "6 O (3 at 2.00 and 3 at 2.18 Å) [NiO₆ octahedron, angles 77 to 104°]", "Pt": "6 O (3 at 2.01 and 3 at 2.04 Å) [PtO₆ octahedron, angles 85 to 98°]", "O": "2 Ni at 2.00 and 2.18 Å and 2 Pt at 2.01 and 2.04 Å"}, "shortest_distances_of_other_pairs_Å": {"Ni–Pt": 2.77, "Pt–Pt": 2.99, "Ni–Ni": 3.06}, "lowest_mixture_of_other_formulas": [{"formula": "PtO2", "space_group": "Pnnm", "share_of_atoms": 0.6, "formation_energy_eV_per_atom": -0.724, "structure_is_from": "the Materials Project"}, {"formula": "NiO", "space_group": "Fm-3m", "share_of_atoms": 0.4, "formation_energy_eV_per_atom": -1.234, "structure_is_from": "the Materials Project"}], "energy_above_that_mixture_meV_per_atom": 10}, "notes_on_the_results": {"notes": ["Through its 6 O, Ni shares a face with 1 Pt, edges with 3 Ni, and corners with 9 Pt. Through its 6 O, Pt shares a face with 1 Ni, edges with 3 Pt, and corners with 9 Ni.", "Occupations of the d shells' natural orbitals, out of 1 for each spin, with U = 2.4 eV on Ni: Ni, majority 1.00 × 3, 0.99 × 2 and minority 0.99 × 3, 0.15 × 2."]}, "run_times": {"relaxation_and_ground_state": ["The learned potential PET-OMat, first guess at the structure, which DFT may not use (10 atoms): 8 s on 4 vCPUs (AMD EPYC).", "Our DFT code, r²SCAN+U single point, 12 runs: from 5 s (10 atoms, 4×4×4 k-mesh, spin-polarised, light settings) to 25 s (20 atoms, 32 k-points, spin-polarised, light settings) on 4 vCPUs (AMD EPYC), summing to 2.6 min.", "Our DFT code, r²SCAN+U single point (20 atoms, 196 k-points, spin-polarised): 9 s on 16 vCPUs (AMD EPYC).", "Our DFT code, r²SCAN+U relaxation (10 atoms, 98 k-points, spin-polarised, 6 steps): 8 s on 16 vCPUs (AMD EPYC).", "Our DFT code, r²SCAN+U single point with band energies, 3 runs (20 atoms, 196 k-points, spin-polarised): from 15 s (bands at 30 k-points) to 16 s (bands at 31 k-points) on 16 vCPUs (AMD EPYC), summing to 47 s.", "Our DFT code, r²SCAN+U single point with band energies (20 atoms, 32 k-points, bands at 9 k-points, spin-polarised): 12 s on 4 vCPUs (AMD EPYC).", "Our DFT code, r²SCAN+U+SOC single point with band energies (20 atoms, 32 k-points, bands at 9 k-points): 64 s on 16 vCPUs (AMD EPYC).", "Together these used 46 vCPU-minutes."]}}